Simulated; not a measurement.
{"formula": "SrCa3Pb2", "space_group": "Pmc2_1", "property": "orbital make-up of the electronic states", "method": {"name": "r²SCAN, with Löwdin's projections of the states", "program": "our DFT code", "known_error": "In our tests on 61 crystals, our DFT code and VASP agreed within 0.05 eV on a centre and 1 point on a share nine times in ten, but another choice of orbitals often changes a share by 10 to 60% of itself, and typically moves a centre by 0.1 eV, or by 0.3 for an early metal's d and 0.7 for a metal's p."}, "notes": ["Our DFT code projects the states on free atoms' orbitals, made orthogonal by Löwdin's method, and our own script averages over energy, so counts and shares are approximate.", "A shell's centre is the mean energy of the middle 80% of its filled states, over all its element's atoms, and its marks are the means around their 10% and 90% points. Its count includes its share of the bonds, so a formally empty shell has one too.", "Energies are from the valence-band top, and states are counted down to −17 eV. A shell may have gaps between its marks, so its centre is a mean and needn't be a level. Weight in a distant band can pull a mark far out, and the centre too.", "The shares of the highest filled and the lowest empty state are means over any states that are degenerate with them. Those within 0.3 eV can differ, since a flatter band nearby can outweigh that state.", "The rest of the states lies in shells that aren't named, such as most elements' outer s, or in no orbital, as between the atoms. Most metals' empty p shells aren't projected on, so their neighbours' counts and shares take in part of that weight.", "The empty d shells of Sr and Ca are projected on for the shares, and not for the counts.", "The d shells of Sr and Ca are wide enough to take in part of the neighbours' states, so their weight in the filled states can be too high.", "These states are calculated without spin–orbit coupling, which would split Pb 6p, and could mix or swap the make-up of the band edges.", "The remaining notes are on the crystal's structure and ground state.", "The ground state's two gaps alone don't show whether spin–orbit coupling has inverted the bands.", "Without spin–orbit coupling, the gap in r²SCAN of a compound of Pb, Bi or Po can be far wider than the real one, as it is in PbTe and Bi₂Te₃.", "With spin–orbit coupling a gap in r²SCAN is usually too narrow, unless the bands are inverted, so it needn't be nearer the real one than the gap without."], "values": {"filled_shells": {"Pb 6s": {"electrons_per_atom": 1.8, "centre_eV": -8.16, "lower_mark_eV": -8.4, "upper_mark_eV": -7.1}, "Pb 6p": {"electrons_per_atom": 4.5, "centre_eV": -1.23, "lower_mark_eV": -2.5, "upper_mark_eV": -0.5}}, "shares_within_0.3_eV_of_the_valence_band_top_percent": {"Pb 6p": 61, "Ca 3d": 28, "Sr 4d": 7, "the rest": 3}, "shares_within_0.3_eV_of_the_conduction_band_bottom_percent": {"Ca 3d": 46, "Sr 4d": 24, "Pb 6p": 5, "Pb 6s": 1, "the rest": 24}, "shares_of_the_highest_filled_state_percent": {"Pb 6p": 59, "Ca 3d": 35, "Sr 4d": 5, "the rest": 2}, "shares_of_the_lowest_empty_state_percent": {"Ca 3d": 44, "Sr 4d": 25, "Pb 6s": 4, "Pb 6p": 1, "the rest": 26}}, "structure": {"cell": {"a": 5.154, "b": 9.619, "c": 8.294}, "sites": [["Sr", "2a", 0, 0.0664, 0], ["Ca", "2a", 0, 0.3257, 0.3691], ["Ca", "2b", 0.5, 0.1828, 0.6719], ["Ca", "2b", 0.5, 0.4294, 0.0436], ["Pb", "2a", 0, 0.3602, 0.7608], ["Pb", "2b", 0.5, 0.1444, 0.2785]], "relaxed_in": "r²SCAN", "starting_structure": "a calculated one from the Alexandria database"}, "ground_state": {"method": "r²SCAN", "program": "our DFT code", "energy_above_hull_meV_per_atom": 5, "magnetic_order": "none"}, "run_times": {"this_property": ["Our DFT code, r²SCAN single point with density of states, 2 runs (12 atoms, 72 k-points, 462-point k-mesh for the density of states): 67 to 69 s each on 16 vCPUs (Intel Xeon).", "Of these, the runs added for the analysis of the shells (methods run: r²SCAN) used 18 vCPU-minutes.", "Of these, the runs added for the analysis of the band edges (methods run: r²SCAN) used 18 vCPU-minutes.", "A calculation may also rest on runs that weren't added for it."]}}